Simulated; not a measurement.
{"formula": "SrRh2SnP", "space_group": "P4/nmm", "property": "magnetic ground state among collinear orders", "method": {"name": "r²SCAN", "program": "dft", "known_error": "On metals with no moment on V to Ni or in an f shell in our tests, it told rightly whether a magnet has a net moment or is an antiferromagnet in 4 of 7, gave moments to 7 of 18 that have no magnetic order, and made weak magnets' moments several times too large. Its competing phases and elements may have used any of our builds. Put on one zero, their energies agreed within 0.13 meV per atom in nine of ten, but about one magnetic run in fifty ended in another state."}, "notes": ["The moments are spins alone, and a site's is that within a sphere whose radius is about 0.4 of its atom's shortest bond.", "A label such as Rh1 counts that element's sites, in the structure's order.", "The values with spin–orbit coupling rest on a further run, with no atom moved and the spins started along c. All the others leave it out."], "caution": "Some of these results are doubtful; see the notes after them.", "structure": {"origin_choice": 2, "cell": {"a": 4.268, "c": 10.455}, "sites": [["Sr", "2c", 0.25, 0.25, 0.2343], ["Rh", "2a", 0.75, 0.25, 0], ["Rh", "2c", 0.25, 0.25, 0.6624], ["Sn", "2b", 0.75, 0.25, 0.5], ["P", "2c", 0.25, 0.25, 0.8837]], "relaxed_in": "r²SCAN", "starting_structure": "a calculated one from the Open Quantum Materials Database"}, "values": {"magnetic_order": "antiferromagnetic", "kind_of_order_is_decided_in_this_method": false, "net_moment_μB_per_formula_unit": 0.0, "site_moments_μB": {"Rh1": [0.21, -0.21]}, "with_spin_orbit": {"sizes_of_spin_moments_μB": {"Rh": {"from": 0.0, "to": 0.21}}}, "without_it_on_the_same_k_points": {"sizes_of_spin_moments_μB": {"Rh": {"from": 0.01, "to": 0.23}}}, "list_of_orders": [{"order": "the ground state's order (spins opposed in all of the Rh1–Rh1 pairs at 10.46 Å)", "energy_meV_per_magnetic_atom": -1.1}, {"order": "parallel spins", "energy_meV_per_magnetic_atom": 0}, {"order": "no moments", "energy_meV_per_magnetic_atom": 3.1}]}, "ground_state": {"method": "r²SCAN", "program": "dft", "energy_above_hull_meV_per_atom": 65}, "notes_on_the_results": {"notes": ["By their coarse meshes of k-points, the list's energies can be several meV off.", "The magnetic order is undecided, since the lowest states are too close to rank with confidence. The values are for one of them. Spins are parallel out to 9.54 Å, and opposed in all of the Rh1–Rh1 pairs at 10.46 Å and in half at 10.88 Å. The spins form alternating (001) layers, 10.5 Å apart. DFT often gives a metal weak moments that the real one lacks, so this one's may not be real.", "This is the lowest state found from ten collinear starts. The list's distances and energies, per magnetic atom, are from rougher runs with fewer k-points, on the structure relaxed from parallel spins. With the full k-points, and relaxed only where that promised a gain, this state lies 0.7 meV per magnetic atom below parallel spins. Relaxing this order promised next to no gain, so its structure is the one to which the parallel start relaxed. The atoms that count as magnetic here are half of the Rh."]}}